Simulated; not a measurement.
{"formula": "C8H4O4Zn", "space_group": "P2_1/c", "property": "electric field gradients and quadrupole couplings", "method": {"name": "r²SCAN+rVV10", "program": "dft", "known_error": "In our tests on 74 crystals, 83 quadrupole couplings of various elements lay typically 10% from the measured ones, and within 25% four times in five, though small ones can be far off."}, "notes": ["The gradients are for atoms at rest. Vzz is the tensor's principal value of largest size. A coupling is the size of eQVzz/h, for the isotope's tabulated quadrupole moment Q (Stone, IAEA, INDC(NDS)-0833, 2021). A site's number counts its element's sites in the structure's order.", "Our tests had no ²H. Where water or a CH₃, NH₃ or NH₄ group turns, a measured coupling is an average, and can be far smaller.", "The remaining notes are on the crystal's structure and ground state.", "The gap in r²SCAN+rVV10 is typically 20 to 30% too narrow, by our tests."], "caution": "Some of these results are doubtful; see the notes after them.", "structure": {"cell": {"a": 10.424, "b": 5.226, "c": 13.72, "beta": 109.76}, "sites": [["Zn", "4e", 0.0561, 0.0395, 0.3767], ["H", "4e", 0.307, 0.5536, 0.4637], ["H", "4e", 0.3636, -0.0206, 0.7622], ["H", "4e", 0.4868, 0.217, 0.508], ["H", "4e", 0.5151, 0.5667, 0.1585], ["C", "4e", 0.1346, 0.6684, 0.5605], ["C", "4e", 0.1694, 0.1781, 0.2425], ["C", "4e", 0.2375, 0.0408, 0.0887], ["C", "4e", 0.2527, 0.203, 0.1732], ["C", "4e", 0.3218, 0.0728, 0.0293], ["C", "4e", 0.3522, 0.1065, 0.6972], ["C", "4e", 0.4213, 0.2393, 0.5541], ["C", "4e", 0.4367, 0.0793, 0.6383], ["O", "4e", 0.045, 0.6661, 0.6041], ["O", "4e", 0.066, 0.1821, 0.7291], ["O", "4e", 0.1456, 0.6659, 0.9978], ["O", "4e", 0.2098, 0.4695, 0.8196]], "relaxed_in": "r²SCAN+rVV10", "starting_structure": "a measured one from the Crystallography Open Database"}, "values": {"sites": {"Zn": {"Vzz_1e21_V_per_m2": -4.21, "asymmetry": 0.59, "Vzz_axis": "at 17° to its shortest bond (to O)", "isotope": "67Zn", "quadrupole_coupling_size_MHz": 12.4, "highest_NQR_line_MHz": 3.51}, "H1": {"Vzz_1e21_V_per_m2": 2.83, "asymmetry": 0.04, "isotope": "2H", "quadrupole_coupling_size_MHz": 0.196, "highest_NQR_line_MHz": 0.149}, "H2": {"Vzz_1e21_V_per_m2": 2.82, "asymmetry": 0.07, "isotope": "2H", "quadrupole_coupling_size_MHz": 0.195, "highest_NQR_line_MHz": 0.15}, "H3": {"Vzz_1e21_V_per_m2": 2.89, "asymmetry": 0.05, "isotope": "2H", "quadrupole_coupling_size_MHz": 0.2, "highest_NQR_line_MHz": 0.153}, "H4": {"Vzz_1e21_V_per_m2": 2.87, "asymmetry": 0.05, "isotope": "2H", "quadrupole_coupling_size_MHz": 0.198, "highest_NQR_line_MHz": 0.151}, "C1": {"Vzz_1e21_V_per_m2": 3.7, "asymmetry": 0.51}, "C2": {"Vzz_1e21_V_per_m2": 3.96, "asymmetry": 0.38}, "C3": {"Vzz_1e21_V_per_m2": 2.03, "asymmetry": 0.55}, "C4": {"Vzz_1e21_V_per_m2": 2.48, "asymmetry": 0.46}, "C5": {"Vzz_1e21_V_per_m2": 3.44, "asymmetry": 0.14}, "C6": {"Vzz_1e21_V_per_m2": 2.65, "asymmetry": 0.19}, "C7": {"Vzz_1e21_V_per_m2": 3.06, "asymmetry": 0.08}, "C8": {"Vzz_1e21_V_per_m2": 3.48, "asymmetry": 0.04}, "O1": {"Vzz_1e21_V_per_m2": -10.9, "asymmetry": 0.96, "isotope": "17O", "quadrupole_coupling_size_MHz": 6.75, "highest_NQR_line_MHz": 1.8}, "O2": {"Vzz_1e21_V_per_m2": 10.8, "asymmetry": 0.9, "isotope": "17O", "quadrupole_coupling_size_MHz": 6.71, "highest_NQR_line_MHz": 1.8}, "O3": {"Vzz_1e21_V_per_m2": -13.5, "asymmetry": 0.78, "isotope": "17O", "quadrupole_coupling_size_MHz": 8.38, "highest_NQR_line_MHz": 2.3}, "O4": {"Vzz_1e21_V_per_m2": -9.48, "asymmetry": 0.94, "isotope": "17O", "quadrupole_coupling_size_MHz": 5.87, "highest_NQR_line_MHz": 1.57}}}, "ground_state": {"method": "r²SCAN+rVV10", "program": "dft", "energy_above_hull_meV_per_atom": 192, "magnetic_order": "none"}, "notes_on_the_results": {"notes": ["Where the asymmetry is near 1, Vzz's sign and axis say little."]}, "run_times": {"this_property": ["r²SCAN+rVV10 single point with electric field gradients (68 atoms, 60 k-points): 29 s on 16 vCPUs (AMD EPYC)."]}}